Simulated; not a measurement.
{"material": "amorphous SiO₂/largely crystalline HfO₂ with an oxide layer of 50% Ba and 50% P", "family": "dipole layers between amorphous silica and largely crystalline hafnia", "design": {"dopant": "P", "codopant": "Ba", "share": 50}, "added_cations_1e14_per_cm2": {"Ba": 3.63, "P": 3.63}, "method": "Learned potentials made this structure. NEP89 quenched the two films, and PET-MAD relaxed them, and then, with every mass set to 25 u, melted the middle of the stack at 5000 K, held it at 3200 K for 4.5 ps, cooled it to 1400 K in 9 ps and then to 100 K, and relaxed it. r²SCAN at 500 eV (PAW, Γ point, dipole correction) then relaxed it for up to 12 steps, towards 0.12 eV/Å. Atoms tagged 0 stayed where the potentials put them, and those tagged 2 moved as one body. The undoped stacks' and crystalline oxides' values were calculated beforehand in the DFT code, with the same PAW files. A threshold shift is the vacuum step of a blank, which is the same stack with a layer of HfO₂, less this stack's. In trials with P alone, no chain of bonds joined the silica to the hafnia in 3 of 16 cells. The shift of such a cell is that of two separate faces with the oxide between them, and not of a bonded gate stack.", "check_against_measurements": "This method missed its check: for six elements, differences between mean shifts were 0.32 V off, where 0.25 was allowed and predicting no change gives 0.44. That supports a large change's direction, and not its size. The other quantities are unchecked. No measured shift was compared for Ba. No measured shift was compared for P.", "limits": "There is no silicon channel, gate metal or fixed charge, and the layer was put at the interface by hand. The potentials have no explicit long-range electrostatics. PET-MAD's energies favour large dipoles more than r²SCAN's do, so it probably exaggerates differences between layers. The slab's free faces can set its gap. The melt's height is fixed by an assumed volume for each oxide, which the added thickness mostly repeats.", "note": "This is one small glass. Its step scatters from glass to glass by 0.6 to 1.2 V, depending on the layer, so only the mean of many is a prediction. A state's shares are as the DFT code divides it among the atoms, and another division would give other shares.", "zero_of_the_shifts": "The blank only adds HfO₂ to HfO₂, which should shift nothing, yet its vacuum step lies 0.26 ± 0.05 V from that of the stack with no layer, for an unknown cause. So the zero of these shifts is unsure by about that much, and those from the blank were mostly more negative than the measured ones.", "threshold_shift_of_all_cells_V": {"mean": -0.84, "standard_error": 0.082, "cells": 128, "mean_from_the_stack_with_no_layer": -0.575}, "r2SCAN": {"vacuum_step_hafnia_less_silica_eV": 0.363, "slab_gap_eV": 3.465, "highest_filled_state_shares": {"O": 0.95, "Si": 0.03, "Hf": 0.01, "P": 0.0, "Ba": 0.02}, "lowest_empty_state_shares": {"O": 0.63, "Si": 0.35, "Hf": 0.0, "P": 0.01, "Ba": 0.01}, "threshold_shift_V": -2.003, "largest_force_left_eV_per_angstrom": 0.193, "dopants": {"Ba": {"effective_coordination_number": 5.69, "oxygen_bond_angstrom": 2.754, "share_of_its_oxygens_on_Si": 0.2, "share_of_its_oxygens_on_Hf": 0.55}, "P": {"effective_coordination_number": 3.81, "oxygen_bond_angstrom": 1.541, "share_of_its_oxygens_on_Si": 0.38, "share_of_its_oxygens_on_Hf": 0.31}}, "Si_O_Si_bridges": 44, "oxygens_on_one_Si": 8, "O_O_bonds": 0}, "HSE06_on_that_structure": {"vacuum_step_hafnia_less_silica_eV": 0.317, "slab_gap_eV": 4.488}, "structure_from_the_learned_potentials": {"cell_angstrom": [10.5, 10.5, 30.0], "elements": "O O Si O Si O Si O O O O Si O Si O O Si O O O O O O Si O O O O Si O O O Si Si Si O O Si O O Si O Si O O Si Si O O Si O Si Si O Si Si O O O O O O O O O O O Si O O Si Si O O Hf Hf O O O Hf Hf O O O O Hf Hf O Hf O Hf Hf O O O O O O O Hf Hf O O O O O O O O O Hf Hf O O O Hf Hf O O Hf O Hf O O O O Hf O Hf Hf O Hf Hf O O O O O Hf O Hf O O O O O O P O Ba Ba O O O O Ba P O O O O P O Ba O P", "tags": "0000110011101101010100000011000010000101101100111010111101000110010010101112212211121221222121112122111121111221121212222122211122211222121212211111111111111111111111", "positions_angstrom": [[2.664, 7.051, 7.494], [5.564, 3.476, 7.965], [6.219, 0.589, 6.995], [2.446, 10.055, 8.905], [5.688, 4.643, 12.625], [8.605, 2.144, 13.041], [6.163, 3.412, 6.464], [1.375, 8.033, 5.461], [7.116, 10.402, 12.957], [6.71, 6.766, 10.005], [9.662, 10.27, 13.893], [8.824, 4.387, 7.283], [5.146, 5.873, 11.727], [8.34, 3.066, 11.751], [7.292, 1.156, 8.107], [0.559, 7.007, 12.334], [5.41, 6.345, 5.971], [4.083, 7.192, 9.811], [6.736, 7.254, 5.662], [9.777, 0.108, 9.428], [0.376, 8.959, 7.712], [8.032, 5.595, 7.962], [9.531, 3.603, 8.523], [0.558, 3.048, 8.545], [3.46, 4.846, 8.543], [6.916, 9.828, 6.26], [4.903, 3.178, 12.759], [7.146, 4.154, 12.118], [0.179, 8.973, 6.114], [4.008, 6.889, 5.277], [3.392, 2.081, 8.565], [5.607, 4.732, 5.647], [1.407, 5.968, 13.278], [7.649, 8.38, 6.453], [3.836, 6.4, 8.421], [9.908, 4.815, 6.142], [5.872, 1.86, 5.998], [8.359, 0.674, 13.833], [5.21, 6.528, 7.57], [0.836, 8.543, 10.242], [0.624, 4.314, 11.06], [7.77, 8.082, 8.063], [5.386, 7.193, 10.798], [9.224, 7.032, 10.085], [9.162, 8.438, 5.815], [3.307, 0.58, 7.943], [7.985, 6.834, 9.044], [7.896, 1.028, 15.332], [1.413, 4.502, 12.495], [0.934, 4.253, 6.036], [4.161, 6.789, 15.73], [4.21, 3.451, 8.829], [8.202, 0.757, 9.489], [7.299, 10.154, 10.289], [0.727, 9.698, 9.094], [6.328, 10.14, 11.588], [0.987, 2.714, 5.415], [4.562, 3.197, 10.424], [1.383, 4.032, 7.566], [1.86, 5.415, 5.403], [4.829, 0.07, 7.691], [1.1, 3.106, 10.071], [8.143, 2.111, 10.436], [2.594, 0.757, 6.488], [7.766, 3.491, 6.483], [0.87, 5.693, 10.215], [0.278, 0.039, 5.607], [2.464, 6.873, 5.874], [5.555, 8.671, 11.518], [0.528, 1.597, 7.796], [0.226, 7.124, 10.709], [1.073, 1.298, 6.267], [7.174, 8.584, 18.977], [5.351, 5.294, 14.104], [8.591, 5.156, 20.583], [2.375, 8.66, 24.302], [0.904, 8.663, 22.909], [2.222, 10.362, 20.717], [8.875, 8.671, 22.702], [2.377, 1.658, 24.302], [8.667, 8.644, 20.551], [9.996, 10.442, 20.931], [7.151, 5.148, 18.985], [1.229, 10.411, 24.723], [9.897, 5.115, 19.08], [2.376, 5.156, 24.3], [10.293, 3.409, 23.187], [2.172, 3.402, 20.918], [7.63, 5.161, 24.286], [3.674, 6.908, 24.672], [5.039, 6.91, 23.196], [3.192, 1.647, 20.62], [3.673, 10.409, 24.677], [4.76, 6.93, 21.086], [3.563, 1.542, 16.451], [7.472, 6.896, 20.852], [8.876, 1.66, 22.704], [6.985, 1.642, 19.178], [0.908, 5.158, 22.903], [5.037, 10.41, 23.199], [3.286, 5.146, 20.602], [4.667, 8.54, 19.044], [1.962, 8.576, 18.968], [4.688, 5.208, 19.157], [3.621, 8.664, 22.716], [0.699, 6.664, 17.062], [10.023, 6.908, 20.998], [4.727, 3.355, 21.034], [9.739, 1.868, 18.927], [6.151, 8.661, 22.903], [5.04, 3.409, 23.196], [0.7, 3.431, 19.418], [7.472, 3.441, 20.829], [6.153, 1.658, 22.91], [10.003, 3.398, 21.062], [10.294, 6.91, 23.185], [3.304, 8.624, 20.58], [8.926, 6.913, 24.654], [6.483, 10.408, 24.721], [7.628, 8.661, 24.288], [8.879, 5.162, 22.701], [5.993, 6.863, 19.481], [1.229, 3.41, 24.723], [8.924, 10.413, 24.665], [3.625, 1.657, 22.716], [4.755, 10.444, 20.954], [0.744, 10.382, 19.099], [9.918, 8.603, 18.984], [7.631, 1.659, 24.292], [10.291, 10.413, 23.189], [3.673, 3.406, 24.672], [6.056, 10.26, 19.388], [8.568, 1.64, 20.563], [6.153, 5.161, 22.902], [6.484, 3.414, 24.717], [1.232, 6.907, 24.718], [2.209, 6.896, 20.802], [8.924, 3.412, 24.657], [0.741, 6.84, 19.266], [3.625, 5.156, 22.716], [5.958, 3.49, 19.422], [0.907, 1.661, 22.907], [6.485, 6.912, 24.716], [7.507, 10.334, 20.814], [1.776, 1.714, 19.093], [4.377, 1.856, 18.923], [5.649, 2.9, 17.221], [4.345, 2.207, 11.648], [5.451, 0.278, 17.401], [3.192, 8.992, 16.748], [8.294, 3.081, 16.703], [9.59, 4.063, 11.47], [0.85, 10.271, 17.139], [1.901, 5.093, 19.079], [3.228, 4.437, 15.133], [1.836, 2.395, 14.76], [0.054, 5.561, 16.174], [2.985, 6.361, 13.552], [5.288, 0.971, 11.413], [0.441, 4.104, 16.508], [9.063, 5.738, 16.059], [4.744, 1.662, 17.369], [2.98, 1.796, 12.025], [9.361, 9.074, 16.131], [0.659, 5.872, 14.699], [3.922, 5.701, 14.736]]}, "structure_after_r2SCAN": {"cell_angstrom": [10.5, 10.5, 30.0], "elements": "O O Si O Si O Si O O O O Si O Si O O Si O O O O O O Si O O O O Si O O O Si Si Si O O Si O O Si O Si O O Si Si O O Si O Si Si O Si Si O O O O O O O O O O O Si O O Si Si O O Hf Hf O O O Hf Hf O O O O Hf Hf O Hf O Hf Hf O O O O O O O Hf Hf O O O O O O O O O Hf Hf O O O Hf Hf O O Hf O Hf O O O O Hf O Hf Hf O Hf Hf O O O O O Hf O Hf O O O O O O P O Ba Ba O O O O Ba P O O O O P O Ba O P", "tags": "0000110011101101010100000011000010000101101100111010111101000110010010101112212211121221222121112122111121111221121212222122211122211222121212211111111111111111111111", "positions_angstrom": [[2.664, 7.051, 7.494], [5.564, 3.476, 7.965], [6.219, 0.589, 6.995], [2.446, 10.055, 8.905], [5.674, 4.554, 12.601], [8.519, 2.185, 13.075], [6.163, 3.412, 6.464], [1.375, 8.033, 5.461], [7.124, 10.362, 12.768], [6.678, 6.698, 9.98], [9.804, 10.339, 13.359], [8.824, 4.387, 7.283], [5.126, 5.822, 11.742], [8.36, 3.077, 11.743], [7.292, 1.156, 8.107], [0.637, 6.914, 12.267], [5.41, 6.345, 5.971], [4.059, 7.158, 9.821], [6.736, 7.254, 5.662], [9.79, 0.1, 9.417], [0.376, 8.959, 7.712], [8.032, 5.595, 7.962], [9.531, 3.603, 8.523], [0.558, 3.048, 8.545], [3.46, 4.846, 8.543], [6.916, 9.828, 6.26], [5.0, 3.03, 12.694], [7.167, 4.178, 12.06], [0.179, 8.973, 6.114], [4.008, 6.889, 5.277], [3.392, 2.081, 8.565], [5.607, 4.732, 5.647], [1.47, 5.788, 13.151], [7.649, 8.38, 6.453], [3.836, 6.4, 8.421], [9.908, 4.815, 6.142], [5.872, 1.86, 5.998], [8.421, 0.563, 13.574], [5.21, 6.528, 7.57], [0.833, 8.516, 10.222], [0.673, 4.301, 10.958], [7.77, 8.082, 8.063], [5.368, 7.126, 10.798], [9.187, 7.053, 10.104], [9.162, 8.438, 5.815], [3.307, 0.58, 7.943], [7.967, 6.831, 9.05], [7.972, 0.604, 15.104], [1.707, 4.492, 12.182], [0.934, 4.253, 6.036], [4.169, 6.374, 15.902], [4.21, 3.451, 8.829], [8.217, 0.738, 9.475], [7.277, 10.098, 10.162], [0.73, 9.689, 9.1], [6.292, 10.09, 11.446], [0.987, 2.714, 5.415], [4.576, 3.196, 10.406], [1.383, 4.032, 7.566], [1.86, 5.415, 5.403], [4.829, 0.07, 7.691], [1.124, 3.05, 10.034], [8.175, 2.073, 10.452], [2.594, 0.757, 6.488], [7.766, 3.491, 6.483], [0.779, 5.67, 10.065], [0.278, 0.039, 5.607], [2.464, 6.873, 5.874], [5.54, 8.619, 11.461], [0.528, 1.597, 7.796], [0.218, 7.093, 10.672], [1.073, 1.298, 6.267], [6.706, 8.373, 18.118], [5.275, 5.108, 14.093], [8.069, 4.936, 19.767], [1.852, 8.427, 23.48], [0.381, 8.43, 22.086], [1.724, 10.179, 19.888], [8.352, 8.438, 21.879], [1.854, 1.425, 23.479], [8.147, 8.416, 19.724], [9.496, 10.215, 20.129], [6.665, 4.879, 18.119], [0.706, 10.178, 23.9], [9.408, 4.944, 18.312], [1.853, 4.923, 23.477], [9.77, 3.176, 22.364], [1.682, 3.185, 20.09], [7.106, 4.928, 23.464], [3.151, 6.675, 23.849], [4.516, 6.677, 22.374], [2.732, 1.44, 19.791], [3.15, 10.176, 23.854], [4.266, 6.708, 20.217], [3.222, 1.128, 15.614], [6.939, 6.666, 19.956], [8.353, 1.427, 21.882], [6.577, 1.422, 18.357], [0.384, 4.925, 22.081], [4.514, 10.177, 22.376], [2.8, 4.936, 19.805], [4.189, 8.374, 18.23], [1.494, 8.353, 18.19], [4.208, 4.92, 18.379], [3.098, 8.431, 21.894], [0.257, 6.436, 16.374], [9.49, 6.713, 20.207], [4.224, 3.064, 20.197], [9.339, 1.572, 18.146], [5.628, 8.428, 22.08], [4.517, 3.176, 22.373], [0.243, 3.245, 18.579], [6.961, 3.217, 20.023], [5.63, 1.425, 22.087], [9.495, 3.165, 20.218], [9.771, 6.677, 22.362], [2.832, 8.425, 19.775], [8.403, 6.68, 23.832], [5.96, 10.175, 23.898], [7.105, 8.428, 23.465], [8.356, 4.929, 21.879], [5.472, 6.627, 18.566], [0.706, 3.177, 23.9], [8.401, 10.18, 23.842], [3.102, 1.424, 21.893], [4.258, 10.206, 20.165], [0.283, 10.244, 18.317], [9.456, 8.417, 18.183], [7.108, 1.426, 23.469], [9.768, 10.18, 22.366], [3.15, 3.172, 23.849], [5.582, 10.047, 18.584], [8.108, 1.408, 19.762], [5.63, 4.928, 22.079], [5.961, 3.18, 23.895], [0.708, 6.674, 23.895], [1.716, 6.698, 20.07], [8.401, 3.179, 23.835], [0.28, 6.665, 18.57], [3.102, 4.923, 21.893], [5.482, 3.241, 18.619], [0.384, 1.428, 22.084], [5.962, 6.679, 23.893], [7.002, 10.102, 20.012], [1.377, 1.553, 18.214], [4.001, 1.397, 18.087], [5.197, 2.615, 16.406], [4.346, 2.143, 11.584], [5.183, -0.016, 16.507], [2.773, 8.75, 15.987], [7.846, 2.862, 16.125], [9.684, 4.001, 11.509], [0.487, 10.071, 16.361], [1.427, 4.936, 18.314], [3.075, 4.152, 14.959], [1.204, 1.985, 14.468], [-0.315, 5.199, 15.651], [2.902, 6.329, 13.746], [5.246, 0.895, 11.256], [0.026, 3.788, 16.208], [8.732, 5.342, 15.325], [4.397, 1.313, 16.532], [2.974, 1.751, 11.922], [8.962, 8.712, 15.614], [0.469, 5.204, 14.258], [3.846, 5.404, 14.81]]}, "run_times": ["melt and quench of 2 cells with the learned potential PET-MAD, 64 runs (166 atoms): 2,567 to 7,205 s each on 4 vCPUs (AMD EPYC, Intel Xeon).", "r²SCAN relaxation, 128 runs (166 atoms): 124 to 1,775 s each on 16 vCPUs (AMD EPYC, Intel Xeon).", "HSE06 single point, 4 runs (166 atoms): 391 to 830 s each on 16 vCPUs (AMD EPYC)."]}